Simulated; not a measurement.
{"formula": "KCd4SbP2", "space_group": "R-3m", "property": "effective masses", "method": {"name": "r²SCAN+rVV10 without spin–orbit coupling or phonons, as the bare bands' conductivity masses, averaged over each edge's carriers at 300 K", "program": "The DFT code and BoltzTraP2 26.3.1"}, "notes": ["A carrier's mass is the harmonic mean over directions.", "The distance to the next band is the least at one k-point, among the states within 0.1 eV of the edge.", "Spin–orbit coupling on its heavy atoms can change the masses markedly.", "Spin–orbit coupling splits a degenerate valence top, and can make the holes' density-of-states mass lighter.", "The remaining notes are on the crystal's structure and ground state.", "With spin–orbit coupling a gap in r²SCAN+rVV10 is usually too narrow, so it needn't be nearer the real one than the gap without."], "caution": "Some of these results are doubtful; see the notes after them.", "values": {"electron_mass_mₑ": 0.12, "electron_masses_by_direction_mₑ": {"in the ab plane": 0.09, "along c": 0.29}, "electron_density_of_states_mass_mₑ": 0.11, "effective_density_of_conduction_states_at_300_K_per_cm3": 9.3e+17, "conduction_bottom_at": "Γ", "distance_to_the_next_conduction_band_eV": 0.35, "hole_mass_mₑ": 0.45, "hole_masses_by_direction_mₑ": {"in the ab plane": 0.3, "along c": 10}, "hole_density_of_states_mass_mₑ": 1.1, "effective_density_of_valence_states_at_300_K_per_cm3": 3.1e+19, "valence_top_at": "Γ", "distance_to_the_next_valence_band_eV": 0.0}, "structure": {"cell": {"a": 4.449, "c": 36.522}, "sites": [["K", "3a", 0, 0, 0], ["Cd", "6c", 0, 0, 0.2036], ["Cd", "6c", 0, 0, 0.4045], ["Sb", "3b", 0, 0, 0.5], ["P", "6c", 0, 0, 0.2741]], "relaxed_in": "r²SCAN+rVV10", "starting_structure": "a calculated one, made by putting other elements into a structure from the Materials Project or the Crystallography Open Database and relaxing it with the learned potential PET-OMat"}, "ground_state": {"method": "r²SCAN+rVV10", "program": "dft", "energy_above_hull_meV_per_atom": 4, "magnetic_order": "none"}, "notes_on_the_results": {"notes": ["Two bands meet at the valence top, to within 5 meV.", "Spin–orbit coupling may invert these bands, which would make these masses false.", "The remaining notes are on the crystal's structure and ground state.", "In r²SCAN+rVV10, a gap as narrow as this crystal's is often half the real one, or less."], "on_the_method": {"known_error": "Spin–orbit coupling takes much of this crystal's gap, so these masses can be far off, which our tests don't cover."}}, "run_times": {"this_property": ["r²SCAN+rVV10 single point with band energies (8 atoms, 98 k-points, bands at 42 k-points): 17 s on 4 vCPUs (Intel Xeon).", "r²SCAN+rVV10 single point with band energies, 5 runs (8 atoms, 98 k-points): from 6 s (bands at 105 k-points) to 14 s (bands at 254 k-points) on 16 vCPUs, summing to 44 s.", "BoltzTraP2, band interpolation and Boltzmann transport (8 atoms, 4 bands, 493 irreducible k-points): 30 s on 4 vCPUs (Intel Xeon).", "Together these used 15 vCPU-minutes."]}}